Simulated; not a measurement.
{"formula": "BeS", "space_group": "P6_3mc", "property": "spin–orbit splittings at the band edges", "method": {"name": "r²SCAN with spin–orbit coupling", "program": "dft", "known_error": "In our tests on 11 semiconductors with no atom heavier than tellurium, r²SCAN's split-off energies were typically 5% under the measured ones (in Carrier and Wei, arXiv:cond-mat/0403409), while its gaps are usually too narrow, and its spin splittings have had only one test against measurement (Sakano et al., arXiv:1205.3005)."}, "notes": ["The bands, and so the gap, were made self-consistent with spin–orbit coupling, with no atom moved.", "The remaining notes are on the crystal's structure and ground state.", "The gap in r²SCAN is typically 20 to 30% too narrow, by our tests."], "structure": {"cell": {"a": 3.434, "c": 5.661}, "sites": [["Be", "2b", "1/3", "2/3", 0], ["S", "2b", "1/3", "2/3", 0.374]], "relaxed_in": "r²SCAN", "starting_structure": "a calculated one from the Alexandria database"}, "values": {"r²SCAN_gap_without_the_coupling_eV": 4.09, "r²SCAN_gap_with_the_coupling_eV": 4.06, "valence_top_at": "Γ", "conduction_bottom_at": "K", "valence_split_off_energy_eV": 0.095, "valence_spin_splitting_meV": 0, "valence_spin_splitting_coefficient_α_eV_Å": "under 0.05", "conduction_spin_splitting_meV": 0}, "measured": ["Measured on BeS (F-43m): band gap 5.5 eV."], "ground_state": {"method": "r²SCAN", "program": "dft", "energy_above_hull_meV_per_atom": 8, "magnetic_order": "none"}, "notes_on_the_results": {"notes": ["Without the coupling, the valence edge at Γ has three levels within 162 meV. With it, the second pair of levels there lies 50 meV lower than the first, and the third 207 meV lower. That fits one threefold level which the crystal field has split, with a split-off energy of 95 meV, though the levels' orbitals weren't examined.", "Without the coupling, the conduction edge isn't a threefold level that lies clear of the other bands, so it gets no split-off energy.", "Spins at the valence edge: the band's two branches lie within 1 meV of each other. Near Γ they have no splitting that is linear in k, or one with a coefficient under 0.05 eV Å.", "Spins at the conduction edge: the band's two branches lie within 1 meV of each other. The edge is a valley away from the k-points at which time reversal makes them meet, so it has no linear coefficient.", "The remaining notes are on the crystal's structure and ground state.", "The crystal lies 8 meV per atom above another structure of this formula, a measured one (COD 9008836) in space group F-43m."]}, "run_times": {"this_property": ["r²SCAN+SOC single point with band energies (4 atoms, 196 k-points, with a search for the band edges over many further k-points): 8 s on 4 vCPUs (AMD EPYC)."]}}